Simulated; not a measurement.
{"formula": "K2AgCuF6", "space_group": "Fm-3m", "property": "electric field gradients and quadrupole couplings", "method": {"name": "r²SCAN+U (U = 3 eV on Cu)", "program": "dft", "known_error": "In our tests on 74 crystals, none a known magnet or with a U, 83 quadrupole couplings lay typically 10% from the measured ones, but small ones can be far off, and in four salts with nearly degenerate d orbitals Fe's Mössbauer splittings were mostly 1.6 to 3 times too large."}, "notes": ["The gradients are for atoms at rest. Vzz is the tensor's principal value of largest size. A coupling is the size of eQVzz/h, for the isotope's tabulated quadrupole moment Q (Stone, IAEA, INDC(NDS)-0833, 2021).", "The gradients are those of the magnetic state, whose order, uneven filling of the orbitals or slight distortion can give a site a gradient or an asymmetry that the structure's symmetry forbids. Where it makes a site's atoms differ, the largest is given. An NQR line leaves out the hyperfine field of that order, which would split it.", "The remaining notes are on the crystal's structure and ground state.", "In our tests on five chlorides and bromides, the gap in r²SCAN with a U was up to 1.5 eV too narrow. We have tested no fluoride, whose gap may be several eV too narrow.", "r²SCAN+U can choose the wrong magnetic order, or give one to a crystal that really has none.", "Where Cu is beyond divalent, the gap and the moments can be false: r²SCAN with a U gave both to LaCuO₃, whose films are paramagnetic metals (Wang et al., arXiv:2504.07369, 2025)."], "structure": {"cell": {"a": 8.357}, "sites": [["K", "8c", 0.25, 0.25, 0.25], ["Ag", "4a", 0, 0, 0], ["Cu", "4b", 0.5, 0.5, 0.5], ["F", "24e", 0.2697, 0, 0]], "relaxed_in": "r²SCAN+U (U = 3 eV on Cu)", "starting_structure": "a calculated one from the Open Quantum Materials Database"}, "values": {"sites": {"K": {"Vzz_1e21_V_per_m2": -0.04, "asymmetry": 0.03, "isotope": "39K", "quadrupole_coupling_size_MHz": 0.058, "highest_NQR_line_MHz": 0.029}, "Ag": {"Vzz_1e21_V_per_m2": -0.32, "asymmetry": 0.0}, "Cu": {"Vzz_1e21_V_per_m2": -1.87, "asymmetry": 0.0, "isotope": "63Cu", "quadrupole_coupling_size_MHz": 9.97, "highest_NQR_line_MHz": 4.98}, "F": {"Vzz_1e21_V_per_m2": 13.5, "asymmetry": 0.0, "Vzz_axis": "along ⟨100⟩ (towards a neighbouring Cu)"}}}, "ground_state": {"method": "r²SCAN+U", "program": "dft", "energy_above_hull_meV_per_atom": 18, "magnetic_order": "antiferromagnetic"}, "notes_on_the_results": {"notes": ["Among the atoms of F, Vzz lies along several different directions.", "By Löwdin's projections, F's p orbital along the axis of Vzz holds 1.78 electrons, and the two across it 1.97 each on average. These counts move charge from anions to cations, so they compare only between sites with like neighbours, and to about 0.03 electron. In our tests an imbalance of under 0.2 electron followed the gradient poorly.", "The remaining notes are on the crystal's structure and ground state.", "Another structure of this formula, one from OQMD in space group P2_1/c, lies 12 meV per atom below the crystal."]}, "run_times": {"this_property": ["r²SCAN+U single point with electric field gradients (40 atoms, 75 k-points, spin-polarised): 2.0 min on 4 vCPUs (Intel Xeon).", "r²SCAN+U single point (40 atoms, 75 k-points, spin-polarised): 4.3 min on 4 vCPUs (Intel Xeon).", "Together these used 25 vCPU-minutes."]}}